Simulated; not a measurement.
{"formula": "C9H3Cl4NO2", "space_group": "P2_12_12_1", "property": "Bader charges", "method": {"name": "r²SCAN+rVV10, with Bader's analysis of the density", "program": "our DFT code", "known_error": "In our tests on over 100 crystals, our DFT code's and VASP's mean charges of an element differed by 0.01 e in the median, and by about 0.3 e at most, in perchlorates, where our DFT code's match a calculation with all the electrons."}, "notes": ["Sites are numbered by element in the order of the structure's list, and are given only where an element's atoms differ by 0.05 e or more.", "A Bader charge is not an oxidation state: in a salt it's usually smaller, and in an alloy it also counts how the atoms share the space.", "Our own script averages the atoms' charges, and gives any maximum of the density on a bond between two like atoms of a non-metal or metalloid to those atoms.", "The remaining notes are on the crystal's structure and ground state.", "In a crystal of molecules, the gap in r²SCAN+rVV10 was typically 35 to 45% narrower than by G₀W₀ in our tests."], "values": {"mean_charges_e": {"C": 0.42, "H": 0.13, "O": -1.14, "N": -1.24, "Cl": -0.17}, "charges_of_unlike_sites_e": {"C1": 1.1, "C2": -0.04, "C3": 0.58, "C4": 0.58, "C5": 0.25, "C6": -0.01, "C7": 0.25, "C8": 0.0, "C9": 1.09}, "mean_basin_volumes_Å3": {"C": 8.3, "H": 5.6, "O": 17.6, "N": 15.4, "Cl": 29.4}}, "structure": {"cell": {"a": 7.483, "b": 10.025, "c": 14.122}, "sites": [["C", "4a", 0.044, 0.0443, 0.1792], ["C", "4a", 0.0572, 0.0855, 0.2793], ["C", "4a", 0.0783, 0.165, 0.4632], ["C", "4a", 0.088, 0.6389, 0.1707], ["C", "4a", 0.1165, 0.606, 0.3754], ["C", "4a", 0.2195, 0.0705, 0.3268], ["C", "4a", 0.2115, 0.4062, 0.8165], ["C", "4a", 0.2303, 0.112, 0.4199], ["C", "4a", 0.2325, 0.3481, 0.715], ["H", "4a", 0.0855, 0.1989, 0.536], ["H", "4a", 0.1474, 0.8957, 0.9602], ["H", "4a", 0.1674, 0.9719, 0.7897], ["O", "4a", 0.1042, 0.3032, 0.6748], ["O", "4a", 0.1511, 0.9733, 0.1404], ["N", "4a", 0.0785, 0.6772, 0.0804], ["Cl", "4a", 0.0274, 0.3327, 0.8737], ["Cl", "4a", 0.0628, 0.7802, 0.3851], ["Cl", "4a", 0.1404, 0.5341, 0.4879], ["Cl", "4a", 0.1713, 0.5806, 0.7959]], "relaxed_in": "r²SCAN+rVV10", "starting_structure": "a measured one from the Crystallography Open Database"}, "ground_state": {"method": "r²SCAN+rVV10", "program": "our DFT code", "energy_above_hull_meV_per_atom": 280, "magnetic_order": "none"}, "run_times": {"this_property": ["Our DFT code, r²SCAN+rVV10 single point with Bader charges (76 atoms, 36 k-points): 97 s on 16 vCPUs (Intel Xeon)."]}}